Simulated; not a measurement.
{"subject": "A step of wet etching: the Si–O bond of Si(OSi(OH)₃)F₂–OSi(OH)₃, attacked in water by water, with 3 further water molecules", "context": "The cluster is a free molecule that stands for one site of SiO₂, with no lattice to hold it. The etchant is met in rinses and every aqueous bath. Clusters and etchants are crossed systematically, so this needn't be a workable etch, and one step's rate isn't a film's etch rate.", "cluster_smiles": "O[Si](O)(O)O[Si:1](F)(F)[O:2][Si](O)(O)O", "etchant_smiles": "[OH2:3]", "numbered_atoms": "1 is the centre, 2 leaves it, and 3 or an atom like it attacks. Protons on N, O, S and halogens are free to move, so the names are of the starting forms.", "total_charge": 0, "method": {"search": "A learned potential (OrbMol-v2), with a correction for the solvent that we fitted to DFT, searched at random for the complexes, intermediates and saddles, with protons passing directly or by way of the other molecules. It kept only paths on which the named etchant breaks the named bond, though a water may bind the centre too, and which leave the cluster's other bonds whole. So an attack by another of the molecules, on another bond or on a capping group may be faster. Most of that search ran on a quicker network that we taught to copy the potential, which then refined the lowest. All structures are closed shells, so no path by way of radicals, or of the solid's own electrons and holes, was searched.", "structures_and_vibrations": "B3LYP-D4 in PySCF, in a C-PCM continuum of water with SMD's radii (but at least 2 Å for metals), then converged the lowest candidates, followed each saddle downhill to both its ends by relaxations in short steps, and gave the vibrations, by differences of its forces. Its basis is def2-SVP on H to F, and def2-TZVP on heavier atoms without the main groups' f functions, with diffuse functions on N, chalcogens and halogens. Every structure, vibration and energy here is from DFT or beyond. ", "energies": "Final energies are single points by PySCF, in the def2-TZVPD basis with density fitting, in SMD's continuum of water at 25 °C, with SMD18's radii for Br and I and at least 2 Å for each metal. Elements past Kr have def2's scalar-relativistic core potentials, and there is no other relativity, no spin–orbit coupling and no counterpoise correction. The second continuum is C-PCM, with 1.2 times the van der Waals radii (1.32 Å for H, and at least 2.4 Å for metals) and no surface tensions. The values in a vacuum are on the same structures. There most ions with two or more negative charges don't bind their last electrons, which only the basis holds in. CCSD(T) is a composite estimate of its basis limit in a vacuum, with ωB97M-V's solvation energy added: Hartree–Fock in quadruple zeta, MP2's correlation extrapolated from triple and quadruple zeta (both by PySCF), and Psi4's DLPNO-CCSD(T) less its local MP2 in triple zeta, with its normal cut-offs, but for a tight one on pairs and looser ones on triples. The bases are jun-cc-pV(n+d)Z for H, B to F and Al to Cl, cc-pwCVnZ for the d block, and aug-cc-pwCVnZ less its highest diffuse shell for the heavier p block, with core potentials from Cu on. The d block's outer cores and the heavier p block's d shells are correlated, and other cores are frozen. On 14 small reactions of ours, the local approximation was 0.014 eV (0.6% of their mean size) from canonical CCSD(T) on average, and at most 0.04 eV (3%), and bound every complex a little too weakly.", "charges_and_bond_orders": "Charges, Wiberg's bond orders (both in intrinsic atomic orbitals) and frontier levels are ωB97M-V's in SMD. Atoms are numbered by their lines in that point's own structure, and angles are in degrees.", "free_energies": "A free energy adds to each method's energy the zero-point and thermal terms of a rigid rotor and harmonic oscillator, with Grimme's free-rotor entropy for soft modes, at 1 mol/L. Each state is the lowest arrangement that was found for it, with no symmetry number or entropy of conformers, so values are for one bond. Changes of conformer and of hydrogen bonds, the moves of protons away from an intermediate's centre or within the reactants' and products' complexes, and a metal's uptake of water are all taken to be fast.", "barriers_and_rates": "The barrier is the largest rise in free energy along the path, from the separate reactants, their complex, or any intermediate that is reached before that rise's top. B3LYP-D4, with estimated thermal terms, judges which minima off the path are so reached. But where such a minimum seemed deep enough to raise the barrier, and its way in lay within about 30 kJ/mol of that top, ωB97M-V at 25 °C settles it for all methods. Every method's barrier is along the path that is lowest by ωB97M-V, which needn't be its own lowest. Rates are Eyring's, with no tunnelling or recrossing. The continuum is that of pure water at 25 °C at every temperature, which is a rough stand-in for a hot or concentrated bath, and its own entropy is counted in the energy. Bringing molecules together costs a gas's entropy here, so a barrier from the separate reactants probably grows too fast with temperature, by roughly 15 kJ/mol in 100 K, and these rates give no reliable activation energy."}, "known_errors": "These calculations missed their check against measurements, in every method. On 31 measured rates of molecules in water, ωB97M-V's barriers are 13 kJ/mol (17%) off on average, which is over a hundredfold in rate. It orders 49 of 53 clearly different pairs of molecules' rates rightly, but its differences are about as far off as the measured ones are large. Against 19 etch rates of Si, Ge and their compounds, each taken as one site's barrier, it's 27 kJ/mol (30%) off, and orders only 16 of 21 clear pairs rightly, so it doesn't predict selectivities. Its 22 activation energies are 30 kJ/mol (51%) too low on average. No molecule tested an oxidation, fluoride's attack on Si, or any bond of Si or Ge but Si–O, and nothing tested HfO₂, ZrO₂, a low-k film or any III–V compound but AlN. For Si–O bonds, ωB97M-V's barriers are 13 kJ/mol (19%) too high on average for four methylsiloxanes with H₃O⁺ and OH⁻, but 30 (30%) too low against six etch rates of silica. In our own tests, three new searches in place of the one, with an earlier and less thorough way of following them up, moved 102 barriers by 4 kJ/mol (6%) on average, 13 of them by over 10, and by at most 26. Converging and vibrating the structures again in a triple-zeta basis on every atom moved 21 smaller cases' barriers by 1.2 kJ/mol (1.4%) on average, and by at most 4. The forces leave out the grid's response. Adding it, on a finer grid, moved 34 structures' free energies by 0.3 kJ/mol on average (0.4% of a typical barrier), and by at most 3.", "separate_reactants": {"about": "The zero of every level is the cluster alone at 1 mol/L, and the etchant together with its waters at 13.8 mol/L, which is pure water's 55.3 shared among such clusters, each in the continuum.", "cluster": {"centre": "Si6", "centre's_charge": 2.1, "centre's_neighbours": [{"atoms": "Si6–O9", "group": "O(Si), which leaves", "length_ang": 1.601, "bond_order": 0.76, "charge": -1.02, "hydrogen_bonds_accepted": 0}, {"atoms": "Si6–O5", "group": "O(Si)", "length_ang": 1.601, "bond_order": 0.76, "charge": -1.02, "hydrogen_bonds_accepted": 0, "angle_from_the_leaving_atom": 112}, {"atoms": "Si6–F7", "group": "F", "length_ang": 1.59, "bond_order": 0.66, "charge": -0.57, "hydrogen_bonds_accepted": 0, "angle_from_the_leaving_atom": 110}, {"atoms": "Si6–F8", "group": "F", "length_ang": 1.59, "bond_order": 0.66, "charge": -0.57, "hydrogen_bonds_accepted": 0, "angle_from_the_leaving_atom": 110}], "highest_filled_eV": -11.694, "lowest_empty_eV": 0.412}, "etchant_with_its_waters": {"molecules": "4 H₂O", "highest_filled_eV": -11.552}}, "mechanism": "associative: the centre takes a new group, and the bond breaks afterwards", "lowest_path_found": [{"point": "the reactants' complex", "molecules": "Si₃H₆O₈F₂ + 4 H₂O", "free_energy_at_25_C_kJ_per_mol": {"ωB97M-V": 0.2, "PBE0-D3(BJ)": -8.6, "r²SCAN-D4": -9.3, "LC-ωPBE-D3(BJ)": -1.2, "ωB97M-V in C-PCM": 2.8}, "energy_without_thermal_terms_by_ωB97M-V_kJ_per_mol": -59.4, "centre": "Si6", "centre's_charge": 2.08, "centre's_neighbours": [{"atoms": "Si6–O9", "group": "O(Si), which leaves", "length_ang": 1.592, "bond_order": 0.77, "charge": -1.02, "hydrogen_bonds_accepted": 0}, {"atoms": "Si6–O5", "group": "O(Si)", "length_ang": 1.592, "bond_order": 0.77, "charge": -1.02, "hydrogen_bonds_accepted": 0, "angle_from_the_leaving_atom": 115}, {"atoms": "Si6–F7", "group": "F", "length_ang": 1.594, "bond_order": 0.65, "charge": -0.57, "hydrogen_bonds_accepted": 0, "angle_from_the_leaving_atom": 109}, {"atoms": "Si6–F8", "group": "F", "length_ang": 1.596, "bond_order": 0.65, "charge": -0.57, "hydrogen_bonds_accepted": 0, "angle_from_the_leaving_atom": 109}]}, {"point": "saddle 1", "what": "Between the two ends of its descents, Si6–O17 forms.", "unstable_mode_per_cm": "174i", "that_mode_mostly_changes": ["Si6–O17"], "free_energy_at_25_C_kJ_per_mol": {"ωB97M-V": 19.4, "PBE0-D3(BJ)": 20.4, "r²SCAN-D4": 16.8, "LC-ωPBE-D3(BJ)": 22.3, "ωB97M-V in C-PCM": 21.2}, "energy_without_thermal_terms_by_ωB97M-V_kJ_per_mol": -38.8, "centre": "Si6", "centre's_charge": 2.03, "centre's_neighbours": [{"atoms": "Si6–O9", "group": "O(Si), which leaves", "length_ang": 1.612, "bond_order": 0.73, "charge": -1.02, "hydrogen_bonds_accepted": 0}, {"atoms": "Si6–O5", "group": "O(Si)", "length_ang": 1.613, "bond_order": 0.72, "charge": -1.02, "hydrogen_bonds_accepted": 0, "angle_from_the_leaving_atom": 120}, {"atoms": "Si6–F7", "group": "F", "length_ang": 1.64, "bond_order": 0.58, "charge": -0.61, "hydrogen_bonds_accepted": 0, "angle_from_the_leaving_atom": 99}, {"atoms": "Si6–F8", "group": "F", "length_ang": 1.605, "bond_order": 0.64, "charge": -0.58, "hydrogen_bonds_accepted": 0, "angle_from_the_leaving_atom": 116}, {"atoms": "Si6–O17", "group": "OH₂", "length_ang": 2.273, "bond_order": 0.22, "charge": -0.75, "hydrogen_bonds_accepted": 0, "angle_from_the_leaving_atom": 86}]}, {"point": "intermediate 1", "what": "an adduct", "molecules": "Si₃H₈O₉F₂ + 3 H₂O", "free_energy_at_25_C_kJ_per_mol": {"ωB97M-V": 17.9, "PBE0-D3(BJ)": 20.8, "r²SCAN-D4": 15.6, "LC-ωPBE-D3(BJ)": 21.0, "ωB97M-V in C-PCM": 23.0}, "energy_without_thermal_terms_by_ωB97M-V_kJ_per_mol": -52.6, "centre": "Si6", "centre's_charge": 2.0, "centre's_neighbours": [{"atoms": "Si6–O9", "group": "O(Si), which leaves", "length_ang": 1.632, "bond_order": 0.7, "charge": -1.02, "hydrogen_bonds_accepted": 0}, {"atoms": "Si6–O5", "group": "O(Si)", "length_ang": 1.636, "bond_order": 0.7, "charge": -1.02, "hydrogen_bonds_accepted": 0, "angle_from_the_leaving_atom": 120}, {"atoms": "Si6–F7", "group": "F", "length_ang": 1.619, "bond_order": 0.62, "charge": -0.58, "hydrogen_bonds_accepted": 0, "angle_from_the_leaving_atom": 118}, {"atoms": "Si6–F8", "group": "F", "length_ang": 1.689, "bond_order": 0.52, "charge": -0.61, "hydrogen_bonds_accepted": 1, "angle_from_the_leaving_atom": 94}, {"atoms": "Si6–O17", "group": "OH₂", "length_ang": 1.945, "bond_order": 0.38, "charge": -0.71, "hydrogen_bonds_accepted": 0, "angle_from_the_leaving_atom": 90}]}, {"point": "saddle 2", "what": "Between the two ends of its descents, H27 moves from O17 to O15.", "unstable_mode_per_cm": "517i", "that_mode_mostly_changes": ["O17–H27", "O15–H27"], "free_energy_at_25_C_kJ_per_mol": {"ωB97M-V": 24.9, "PBE0-D3(BJ)": 20.9, "r²SCAN-D4": 14.1, "LC-ωPBE-D3(BJ)": 21.3, "ωB97M-V in C-PCM": 31.5}, "energy_without_thermal_terms_by_ωB97M-V_kJ_per_mol": -29.4, "note": "By ωB97M-V, with the thermal terms, it lies under a neighbouring minimum, and so is no barrier from that side.", "centre": "Si6", "centre's_charge": 1.98, "centre's_neighbours": [{"atoms": "Si6–O9", "group": "O(Si), which leaves", "length_ang": 1.649, "bond_order": 0.68, "charge": -1.03, "hydrogen_bonds_accepted": 0}, {"atoms": "Si6–O5", "group": "O(Si)", "length_ang": 1.656, "bond_order": 0.66, "charge": -1.02, "hydrogen_bonds_accepted": 0, "angle_from_the_leaving_atom": 121}, {"atoms": "Si6–F7", "group": "F", "length_ang": 1.633, "bond_order": 0.6, "charge": -0.59, "hydrogen_bonds_accepted": 0, "angle_from_the_leaving_atom": 117}, {"atoms": "Si6–F8", "group": "F", "length_ang": 1.723, "bond_order": 0.49, "charge": -0.62, "hydrogen_bonds_accepted": 1, "angle_from_the_leaving_atom": 93}, {"atoms": "Si6–O17", "group": "OH", "length_ang": 1.801, "bond_order": 0.49, "charge": -0.79, "hydrogen_bonds_accepted": 1, "angle_from_the_leaving_atom": 92}], "other_changing_bonds": [{"atoms": "O15–H27", "length_ang": 1.186, "bond_order": 0.44}, {"atoms": "O17–H27", "length_ang": 1.231, "bond_order": 0.4}]}, {"point": "intermediate 2", "what": "an adduct", "molecules": "Si₃H₇O₉F₂⁻ + H₃O⁺ + 2 H₂O", "free_energy_at_25_C_kJ_per_mol": {"ωB97M-V": 30.4, "PBE0-D3(BJ)": 27.0, "r²SCAN-D4": 21.0, "LC-ωPBE-D3(BJ)": 28.0, "ωB97M-V in C-PCM": 43.7}, "energy_without_thermal_terms_by_ωB97M-V_kJ_per_mol": -34.6, "centre": "Si6", "centre's_charge": 1.96, "centre's_neighbours": [{"atoms": "Si6–O9", "group": "O(Si), which leaves", "length_ang": 1.674, "bond_order": 0.64, "charge": -1.02, "hydrogen_bonds_accepted": 0}, {"atoms": "Si6–O5", "group": "O(Si)", "length_ang": 1.661, "bond_order": 0.66, "charge": -1.02, "hydrogen_bonds_accepted": 0, "angle_from_the_leaving_atom": 114}, {"atoms": "Si6–F7", "group": "F", "length_ang": 1.764, "bond_order": 0.44, "charge": -0.62, "hydrogen_bonds_accepted": 1, "angle_from_the_leaving_atom": 88}, {"atoms": "Si6–F8", "group": "F", "length_ang": 1.703, "bond_order": 0.49, "charge": -0.65, "hydrogen_bonds_accepted": 0, "angle_from_the_leaving_atom": 92}, {"atoms": "Si6–O17", "group": "OH", "length_ang": 1.666, "bond_order": 0.74, "charge": -0.91, "hydrogen_bonds_accepted": 0, "angle_from_the_leaving_atom": 124}]}, {"point": "saddle 3", "what": "Between the two ends of its descents, Si6–O9 breaks and H31 moves from O16 to O9.", "unstable_mode_per_cm": "540i", "that_mode_mostly_changes": ["O16–H31", "O9–H31"], "free_energy_at_25_C_kJ_per_mol": {"ωB97M-V": 38.6, "PBE0-D3(BJ)": 35.3, "r²SCAN-D4": 27.5, "LC-ωPBE-D3(BJ)": 36.8, "ωB97M-V in C-PCM": 47.7}, "energy_without_thermal_terms_by_ωB97M-V_kJ_per_mol": -17.5, "centre": "Si6", "centre's_charge": 1.99, "centre's_neighbours": [{"atoms": "Si6–O9", "group": "OH(Si), which leaves", "length_ang": 1.941, "bond_order": 0.37, "charge": -0.92, "hydrogen_bonds_accepted": 0}, {"atoms": "Si6–O5", "group": "O(Si)", "length_ang": 1.64, "bond_order": 0.69, "charge": -1.02, "hydrogen_bonds_accepted": 0, "angle_from_the_leaving_atom": 89}, {"atoms": "Si6–F7", "group": "F", "length_ang": 1.667, "bond_order": 0.54, "charge": -0.63, "hydrogen_bonds_accepted": 0, "angle_from_the_leaving_atom": 175}, {"atoms": "Si6–F8", "group": "F", "length_ang": 1.637, "bond_order": 0.58, "charge": -0.58, "hydrogen_bonds_accepted": 0, "angle_from_the_leaving_atom": 85}, {"atoms": "Si6–O17", "group": "OH", "length_ang": 1.648, "bond_order": 0.75, "charge": -0.91, "hydrogen_bonds_accepted": 0, "angle_from_the_leaving_atom": 88}], "other_changing_bonds": [{"atoms": "O9–H31", "length_ang": 1.179, "bond_order": 0.44}, {"atoms": "O16–H31", "length_ang": 1.246, "bond_order": 0.39}]}, {"point": "the products' complex", "molecules": "Si₂H₄O₅F₂ + SiH₄O₄ + 3 H₂O", "free_energy_at_25_C_kJ_per_mol": {"ωB97M-V": 11.5, "PBE0-D3(BJ)": 3.2, "r²SCAN-D4": 0.8, "LC-ωPBE-D3(BJ)": 10.5, "ωB97M-V in C-PCM": 16.4}, "energy_without_thermal_terms_by_ωB97M-V_kJ_per_mol": -42.8, "centre": "Si6", "centre's_charge": 2.08, "centre's_neighbours": [{"atoms": "Si6–O9", "group": "OH(Si), which leaves", "length_ang": 3.634, "bond_order": 0, "charge": -0.9, "hydrogen_bonds_accepted": 1}, {"atoms": "Si6–O5", "group": "O(Si)", "length_ang": 1.594, "bond_order": 0.76, "charge": -1.02, "hydrogen_bonds_accepted": 0}, {"atoms": "Si6–F7", "group": "F", "length_ang": 1.598, "bond_order": 0.64, "charge": -0.58, "hydrogen_bonds_accepted": 0}, {"atoms": "Si6–F8", "group": "F", "length_ang": 1.595, "bond_order": 0.65, "charge": -0.58, "hydrogen_bonds_accepted": 0}, {"atoms": "Si6–O17", "group": "OH", "length_ang": 1.605, "bond_order": 0.81, "charge": -0.91, "hydrogen_bonds_accepted": 1}]}], "barrier": {"at_25_C_kJ_per_mol": {"ωB97M-V": 38.6, "PBE0-D3(BJ)": 43.9, "r²SCAN-D4": 36.8, "LC-ωPBE-D3(BJ)": 38.0, "ωB97M-V in C-PCM": 47.7}, "range_over_the_methods_kJ_per_mol": 10.9, "that_range_as_percent_of_ωB97M-V's_barrier": 28, "by_ωB97M-V_it_runs": "from the separate reactants to saddle 3", "its_parts_by_ωB97M-V_kJ_per_mol": {"energy_in_a_vacuum": 48.8, "the_continuum": -66.3, "zero_point_energy": 3.7, "thermal_enthalpy": -4.4, "minus_T_times_entropy": 56.8}, "the_same_rise_by_the_structures'_B3LYP-D4_kJ_per_mol": 29.7}, "rates": [{"celsius": 25, "barrier_by_ωB97M-V_kJ_per_mol": 38.6, "log10_of_the_rate_per_second_in_pure_water": {"ωB97M-V": 6.0, "PBE0-D3(BJ)": 5.1, "r²SCAN-D4": 6.3, "LC-ωPBE-D3(BJ)": 6.1, "ωB97M-V in C-PCM": 4.4}}, {"celsius": 80, "barrier_by_ωB97M-V_kJ_per_mol": 49.3, "log10_of_the_rate_per_second_in_pure_water": {"ωB97M-V": 5.6, "PBE0-D3(BJ)": 6.1, "r²SCAN-D4": 7.2, "LC-ωPBE-D3(BJ)": 5.8, "ωB97M-V in C-PCM": 4.2}}, {"celsius": 160, "barrier_by_ωB97M-V_kJ_per_mol": 64.8, "log10_of_the_rate_per_second_in_pure_water": {"ωB97M-V": 5.1, "PBE0-D3(BJ)": 5.6, "r²SCAN-D4": 6.5, "LC-ωPBE-D3(BJ)": 5.4, "ωB97M-V in C-PCM": 4.1}}], "another_path": {"mechanism": "associative: the centre takes a new group, and the bond breaks afterwards", "points": ["the reactants' complex", "saddle 1", "intermediate 1", "saddle 2", "intermediate 2", {"point": "saddle 4", "what": "Between the two ends of its descents, H30 moves from O16 to O9.", "unstable_mode_per_cm": "440i", "that_mode_mostly_changes": ["O16–H30", "O9–H30"], "free_energy_at_25_C_kJ_per_mol": {"ωB97M-V": 39.2, "PBE0-D3(BJ)": 34.9, "r²SCAN-D4": 28.1, "LC-ωPBE-D3(BJ)": 36.9, "ωB97M-V in C-PCM": 40.7}, "energy_without_thermal_terms_by_ωB97M-V_kJ_per_mol": -18.3, "centre": "Si6", "centre's_charge": 1.99, "centre's_neighbours": [{"atoms": "Si6–O9", "group": "OH(Si), which leaves", "length_ang": 1.9, "bond_order": 0.39, "charge": -0.91, "hydrogen_bonds_accepted": 0}, {"atoms": "Si6–O5", "group": "O(Si)", "length_ang": 1.641, "bond_order": 0.68, "charge": -1.02, "hydrogen_bonds_accepted": 0, "angle_from_the_leaving_atom": 91}, {"atoms": "Si6–F7", "group": "F", "length_ang": 1.679, "bond_order": 0.54, "charge": -0.63, "hydrogen_bonds_accepted": 0, "angle_from_the_leaving_atom": 175}, {"atoms": "Si6–F8", "group": "F", "length_ang": 1.629, "bond_order": 0.6, "charge": -0.59, "hydrogen_bonds_accepted": 0, "angle_from_the_leaving_atom": 85}, {"atoms": "Si6–O17", "group": "OH", "length_ang": 1.656, "bond_order": 0.72, "charge": -0.89, "hydrogen_bonds_accepted": 0, "angle_from_the_leaving_atom": 86}], "other_changing_bonds": [{"atoms": "O9–H30", "length_ang": 1.156, "bond_order": 0.47}, {"atoms": "O16–H30", "length_ang": 1.278, "bond_order": 0.36}]}, {"point": "intermediate 3", "what": "an adduct", "molecules": "Si₃H₈O₉F₂ + 3 H₂O", "free_energy_at_25_C_kJ_per_mol": {"ωB97M-V": 34.5, "PBE0-D3(BJ)": 34.1, "r²SCAN-D4": 29.2, "LC-ωPBE-D3(BJ)": 35.5, "ωB97M-V in C-PCM": 35.6}, "energy_without_thermal_terms_by_ωB97M-V_kJ_per_mol": -27.4, "centre": "Si6", "centre's_charge": 2.01, "centre's_neighbours": [{"atoms": "Si6–O9", "group": "OH(Si), which leaves", "length_ang": 2.028, "bond_order": 0.31, "charge": -0.86, "hydrogen_bonds_accepted": 0}, {"atoms": "Si6–O5", "group": "O(Si)", "length_ang": 1.624, "bond_order": 0.71, "charge": -1.02, "hydrogen_bonds_accepted": 0, "angle_from_the_leaving_atom": 89}, {"atoms": "Si6–F7", "group": "F", "length_ang": 1.659, "bond_order": 0.56, "charge": -0.62, "hydrogen_bonds_accepted": 0, "angle_from_the_leaving_atom": 175}, {"atoms": "Si6–F8", "group": "F", "length_ang": 1.619, "bond_order": 0.61, "charge": -0.59, "hydrogen_bonds_accepted": 0, "angle_from_the_leaving_atom": 83}, {"atoms": "Si6–O17", "group": "OH", "length_ang": 1.646, "bond_order": 0.73, "charge": -0.89, "hydrogen_bonds_accepted": 0, "angle_from_the_leaving_atom": 82}]}, {"point": "saddle 5", "what": "Between the two ends of its descents, Si6–O9 breaks.", "unstable_mode_per_cm": "82i", "that_mode_mostly_changes": ["Si6–O9"], "free_energy_at_25_C_kJ_per_mol": {"ωB97M-V": 35.2, "PBE0-D3(BJ)": 35.5, "r²SCAN-D4": 30.7, "LC-ωPBE-D3(BJ)": 37.6, "ωB97M-V in C-PCM": 35.7}, "energy_without_thermal_terms_by_ωB97M-V_kJ_per_mol": -27.2, "centre": "Si6", "centre's_charge": 2.02, "centre's_neighbours": [{"atoms": "Si6–O9", "group": "OH(Si), which leaves", "length_ang": 2.15, "bond_order": 0.25, "charge": -0.87, "hydrogen_bonds_accepted": 0}, {"atoms": "Si6–O5", "group": "O(Si)", "length_ang": 1.615, "bond_order": 0.72, "charge": -1.02, "hydrogen_bonds_accepted": 0, "angle_from_the_leaving_atom": 87}, {"atoms": "Si6–F7", "group": "F", "length_ang": 1.646, "bond_order": 0.57, "charge": -0.61, "hydrogen_bonds_accepted": 0, "angle_from_the_leaving_atom": 175}, {"atoms": "Si6–F8", "group": "F", "length_ang": 1.612, "bond_order": 0.62, "charge": -0.58, "hydrogen_bonds_accepted": 0, "angle_from_the_leaving_atom": 81}, {"atoms": "Si6–O17", "group": "OH", "length_ang": 1.639, "bond_order": 0.74, "charge": -0.89, "hydrogen_bonds_accepted": 0, "angle_from_the_leaving_atom": 80}]}, "the products' complex"], "barrier_at_25_C_kJ_per_mol": {"ωB97M-V": 39.2, "PBE0-D3(BJ)": 44.1, "r²SCAN-D4": 39.9, "LC-ωPBE-D3(BJ)": 38.8, "ωB97M-V in C-PCM": 43.7}}, "net_reaction": {"about": "That bond's reaction with the neutral reagent, between separate molecules in the continuum with no explicit water, each at 1 mol/L but for water, which is pure. Against eight measured equilibria, ωB97M-V's net reactions are 28 kJ/mol (109%) too favourable for the four in which HF replaces a borate's OH, and 6 (47%) off on average for the rest.", "smiles": "O + O[Si](O)(O)O[Si](F)(F)O[Si](O)(O)O >> O[Si](O)(O)O + O[Si](O)(O)O[Si](O)(F)F", "free_energy_at_25_C_kJ_per_mol": {"ωB97M-V": 4.5, "PBE0-D3(BJ)": 7.0, "r²SCAN-D4": 6.2, "LC-ωPBE-D3(BJ)": 6.0, "CCSD(T)": 5.0, "ωB97M-V in C-PCM": 6.7}, "energy_without_thermal_terms_by_ωB97M-V_kJ_per_mol": 34.1}, "starts_in_the_search": 11307, "series": ["SiF–OSi(OH)₃, with F or OSi(OH)₃ on the centre, in which what changes is the number of OSi(OH)₃ groups on the centre", "Si(OSi(OH)₃)F₂–OSi(OH)₃ with each etchant"], "structures_ang": {"the separate cluster": ["O 1.713 0.472 -1.101", "Si 1.113 -1.050 -1.249", "O 2.067 -2.066 -2.074", "O -0.314 -1.092 -2.022", "O 0.940 -1.526 0.313", "Si 0.172 -1.284 1.698", "F -0.730 -2.546 2.050", "F 1.230 -1.191 2.881", "O -0.737 0.033 1.668", "Si -1.156 1.377 0.821", "O -2.109 2.353 1.693", "O 0.155 2.267 0.473", "O -1.874 0.751 -0.518", "H 1.961 0.957 -1.905", "H 2.995 -2.182 -1.819", "H -1.013 -0.510 -1.654", "H -2.981 2.052 1.988", "H 0.835 1.824 -0.079", "H -2.266 1.359 -1.166"], "the reactants' complex": ["O 1.025 1.724 -2.469", "Si 1.743 1.010 -1.204", "O 1.735 -0.619 -1.267", "O 3.318 1.410 -1.127", "O 0.965 1.495 0.163", "Si 0.686 1.492 1.731", "F -0.038 2.859 2.116", "F 2.067 1.517 2.532", "O -0.192 0.273 2.258", "Si -1.034 -1.127 2.049", "O -0.017 -2.383 2.067", "O -2.133 -1.274 3.246", "O -1.848 -1.047 0.643", "O 2.401 -1.985 1.053", "O -0.696 -1.586 -1.761", "O -2.801 1.232 -0.263", "O -1.516 0.865 -2.678", "H 0.069 1.507 -2.633", "H 0.869 -1.066 -1.486", "H 3.573 2.334 -0.988", "H 0.903 -2.258 1.692", "H -1.825 -1.401 4.157", "H -2.247 -0.168 0.358", "H 2.915 -1.380 1.609", "H 2.252 -1.498 0.210", "H -0.844 -2.477 -2.114", "H -1.144 -1.552 -0.880", "H -2.375 1.241 -1.153", "H -2.474 2.023 0.191", "H -1.341 -0.097 -2.536", "H -1.998 0.935 -3.516"], "saddle 1": ["O -0.399 -4.105 -1.409", "Si 0.245 -2.634 -1.118", "O 0.610 -2.062 -2.584", "O 1.546 -2.704 -0.107", "O -0.785 -1.692 -0.285", "Si -1.821 -0.458 -0.212", "F -2.577 -0.633 -1.657", "F -3.141 -0.641 0.682", "O -1.288 1.055 -0.372", "Si -0.096 2.170 -0.380", "O -0.316 3.175 0.877", "O 1.362 1.435 -0.398", "O -0.087 3.019 -1.774", "O 1.753 -0.452 1.448", "O 2.056 0.156 -2.744", "O -1.644 2.114 3.000", "O -0.972 -0.347 1.894", "H -0.720 -4.637 -0.666", "H 1.146 -1.221 -2.666", "H 2.333 -3.197 -0.384", "H -0.801 2.844 1.674", "H 1.576 0.770 0.312", "H -0.810 3.638 -1.952", "H 2.485 -0.414 2.081", "H 1.835 -1.309 0.967", "H 1.849 0.666 -1.925", "H 1.768 0.724 -3.475", "H -2.596 2.304 3.029", "H -1.312 2.339 3.884", "H -1.213 0.481 2.369", "H 0.011 -0.384 1.891"], "intermediate 1": ["O -1.254 3.103 -0.181", "Si -1.404 1.845 -1.204", "O -2.111 2.341 -2.587", "O -2.375 0.721 -0.514", "O 0.071 1.205 -1.480", "Si 0.951 -0.169 -1.367", "F 2.352 -0.346 -2.158", "F 0.118 -0.965 -2.602", "O 0.571 -1.285 -0.239", "Si -0.214 -1.665 1.135", "O -0.980 -0.321 1.708", "O 0.830 -2.179 2.267", "O -1.277 -2.867 0.833", "O 0.478 2.058 1.695", "O 3.241 -0.975 1.627", "O -2.370 -1.793 -1.538", "O 2.045 0.772 -0.062", "H -0.650 2.938 0.581", "H -1.654 2.981 -3.154", "H -2.519 -0.150 -0.965", "H -1.648 0.072 1.104", "H 1.743 -1.815 2.184", "H -1.817 -2.713 0.027", "H -0.018 1.265 2.000", "H 0.865 2.466 2.485", "H 3.764 -0.563 2.334", "H 3.848 -1.600 1.197", "H -1.601 -1.732 -2.137", "H -3.101 -2.134 -2.077", "H 2.590 0.167 0.511", "H 1.527 1.338 0.579"], "saddle 2": ["O -1.935 -0.748 2.906", "Si -1.459 0.161 1.638", "O -2.058 -0.430 0.223", "O -1.971 1.688 1.945", "O 0.129 0.292 1.418", "Si 1.468 -0.596 1.015", "F 2.729 -0.773 2.037", "F 0.765 -2.016 1.691", "O 1.609 -1.287 -0.476", "Si 1.035 -2.470 -1.433", "O 0.361 -1.819 -2.766", "O 2.223 -3.487 -1.920", "O -0.039 -3.382 -0.596", "O -0.917 0.491 -2.103", "O 0.807 2.256 -1.035", "O -0.706 3.737 0.548", "O 2.205 0.943 0.436", "H -1.732 -1.697 2.901", "H -2.987 -0.704 0.171", "H -2.890 1.852 2.204", "H -0.138 -0.975 -2.631", "H 2.869 -3.169 -2.568", "H -0.029 -3.213 0.363", "H 0.168 1.633 -1.483", "H -1.441 0.189 -1.323", "H 0.248 2.850 -0.444", "H 1.508 1.613 -0.325", "H -1.559 0.860 -2.729", "H -0.178 4.263 1.168", "H -1.181 3.081 1.107", "H 3.094 0.858 0.060"], "intermediate 2": ["O 1.763 -0.498 -1.089", "Si 0.719 -0.083 -2.294", "O 0.675 1.540 -2.445", "O 1.308 -0.560 -3.744", "O -0.727 -0.739 -2.004", "Si -1.900 -1.053 -0.871", "F -2.452 0.622 -0.939", "F -1.462 -2.695 -0.767", "O -1.430 -0.772 0.711", "Si -0.464 -1.370 1.841", "O -0.146 -0.094 2.837", "O -1.096 -2.530 2.795", "O 0.902 -1.889 1.079", "O -0.827 2.602 -0.366", "O 2.829 1.472 0.460", "O 0.695 2.125 1.643", "O -3.432 -1.530 -1.320", "H 1.460 -1.085 -0.354", "H 0.201 2.044 -1.744", "H 1.533 -1.495 -3.864", "H 0.295 -0.244 3.688", "H -1.257 -3.413 2.428", "H 1.615 -2.303 1.589", "H -1.246 3.475 -0.411", "H -1.543 1.931 -0.500", "H 2.536 0.743 -0.145", "H 1.601 1.859 1.196", "H 0.040 2.330 0.880", "H 0.356 1.319 2.134", "H 3.493 1.077 1.046", "H -4.038 -0.790 -1.471"], "saddle 3": ["O -0.071 -2.199 3.297", "Si -0.126 -1.365 1.894", "O 1.312 -0.586 1.773", "O -0.352 -2.411 0.665", "O -1.306 -0.253 1.960", "Si -2.377 0.689 1.150", "F -3.601 0.481 2.263", "F -3.261 -0.042 -0.018", "O -1.062 0.941 -0.256", "Si -1.090 0.428 -1.822", "O -2.419 0.900 -2.637", "O -0.977 -1.212 -1.699", "O 0.135 1.084 -2.654", "O 2.553 1.116 -1.443", "O 2.989 -1.310 -0.221", "O 1.005 1.845 0.626", "O -2.401 2.325 1.348", "H -0.873 -2.648 3.605", "H 1.963 -0.919 1.100", "H -0.573 -2.044 -0.225", "H -3.280 0.612 -2.298", "H -0.972 -1.757 -2.500", "H 1.055 1.064 -2.286", "H 2.833 0.236 -1.092", "H 3.335 1.522 -1.846", "H 2.642 -2.062 -0.729", "H 3.893 -1.567 0.024", "H 1.241 1.094 1.229", "H 1.674 1.775 -0.107", "H -1.827 2.836 0.760", "H -0.063 1.426 0.141"], "the products' complex": ["O 0.474 -2.449 2.975", "Si 0.321 -1.395 1.742", "O 1.647 -0.467 1.516", "O -0.071 -2.206 0.392", "O -0.858 -0.379 2.235", "Si -2.097 0.614 2.103", "F -1.873 1.816 3.131", "F -3.426 -0.109 2.608", "O -0.313 1.788 -0.838", "Si 0.144 0.781 -2.051", "O 1.753 0.630 -2.168", "O -0.452 1.496 -3.397", "O -0.511 -0.708 -1.819", "O -3.140 -0.704 -1.406", "O 3.185 -1.065 -0.597", "O 1.262 2.239 1.196", "O -2.398 1.161 0.625", "H 1.131 -3.159 2.911", "H 2.273 -0.716 0.786", "H -0.178 -1.698 -0.452", "H 2.260 -0.005 -1.605", "H -0.382 1.024 -4.240", "H -1.509 -0.747 -1.748", "H -3.685 -0.342 -2.123", "H -3.147 -0.020 -0.706", "H 3.146 -1.998 -0.867", "H 4.131 -0.851 -0.542", "H 1.500 1.303 1.398", "H 2.101 2.688 1.013", "H -1.634 1.455 0.040", "H 0.346 2.023 -0.113"], "saddle 4": ["O -0.550 -2.297 3.057", "Si -0.263 -1.155 1.929", "O 0.842 -0.056 2.473", "O 0.299 -1.973 0.635", "O -1.576 -0.290 1.579", "Si -2.402 0.835 0.716", "F -3.745 0.778 1.723", "F -2.107 2.381 1.133", "O -0.932 1.038 -0.472", "Si -0.728 0.441 -2.003", "O -1.914 0.889 -3.024", "O -0.680 -1.189 -1.751", "O 0.635 1.017 -2.656", "O 2.800 0.913 -1.068", "O 2.992 -1.564 -0.041", "O 1.022 1.972 0.634", "O -3.272 0.421 -0.631", "H -0.777 -2.021 3.958", "H 1.688 -0.371 2.828", "H -0.076 -1.765 -0.258", "H -2.798 0.793 -2.627", "H -0.566 -1.792 -2.503", "H 1.491 0.948 -2.157", "H 2.955 -0.010 -0.726", "H 3.663 1.265 -1.335", "H 2.067 -1.787 0.205", "H 3.259 -2.253 -0.670", "H 1.091 1.385 1.426", "H 1.795 1.711 0.062", "H -0.012 1.528 0.028", "H -4.203 0.209 -0.467"], "intermediate 3": ["O -0.357 -2.179 3.270", "Si -0.169 -1.151 2.017", "O 0.931 -0.086 2.565", "O 0.367 -1.974 0.703", "O -1.573 -0.423 1.641", "Si -2.478 0.686 0.875", "F -3.805 0.561 1.863", "F -2.184 2.224 1.288", "O -0.933 1.000 -0.400", "Si -0.721 0.402 -1.942", "O -1.908 0.872 -2.947", "O -0.699 -1.222 -1.679", "O 0.644 0.976 -2.581", "O 2.825 0.839 -1.045", "O 3.035 -1.627 -0.005", "O 1.166 1.948 0.752", "O -3.269 0.322 -0.521", "H -0.886 -2.980 3.140", "H 1.102 0.711 2.010", "H -0.050 -1.790 -0.174", "H -2.800 0.753 -2.576", "H -0.598 -1.833 -2.425", "H 1.503 0.896 -2.082", "H 2.982 -0.084 -0.699", "H 3.679 1.167 -1.366", "H 2.107 -1.823 0.263", "H 3.263 -2.317 -0.647", "H 1.910 1.698 0.143", "H 1.253 2.894 0.947", "H -0.141 1.479 0.029", "H -4.196 0.061 -0.418"], "saddle 5": ["O -0.349 -2.167 3.274", "Si -0.183 -1.144 2.014", "O 0.894 -0.054 2.552", "O 0.355 -1.964 0.701", "O -1.609 -0.449 1.644", "Si -2.548 0.653 0.927", "F -3.868 0.512 1.901", "F -2.229 2.184 1.317", "O -0.903 1.007 -0.410", "Si -0.699 0.409 -1.940", "O -1.897 0.868 -2.940", "O -0.681 -1.219 -1.681", "O 0.661 0.967 -2.610", "O 2.842 0.835 -1.062", "O 3.024 -1.630 -0.009", "O 1.213 1.966 0.757", "O -3.284 0.325 -0.500", "H -0.874 -2.971 3.155", "H 1.081 0.734 1.986", "H -0.055 -1.776 -0.180", "H -2.785 0.757 -2.557", "H -0.584 -1.827 -2.430", "H 1.519 0.894 -2.110", "H 2.987 -0.088 -0.714", "H 3.700 1.151 -1.383", "H 2.096 -1.820 0.262", "H 3.250 -2.327 -0.643", "H 1.945 1.708 0.140", "H 1.322 2.908 0.961", "H -0.125 1.490 0.018", "H -4.217 0.066 -0.442"]}, "run_times": ["search by a learned potential (OrbMol-v2) plus a model of solvation (31 atoms): 818 s on 32 vCPUs (AMD EPYC).", "convergence of saddles, with the descents to their ends, by B3LYP-D4 in C-PCM water, in PySCF, 5 runs (31 atoms): 704 to 1,044 s each on 16 vCPUs (AMD EPYC).", "relaxation of the lowest candidates by B3LYP-D4 in C-PCM water, in PySCF, 5 runs (31 atoms): 538 to 850 s each on 16 vCPUs (AMD EPYC).", "vibrations by B3LYP-D4 in C-PCM water, in PySCF, 10 runs (31 atoms): 1,032 to 1,535 s each on 32 vCPUs (AMD EPYC, Intel Xeon).", "search by a learned potential (OrbMol-v2) plus a model of solvation, 3 runs (12 to 19 atoms): 153 to 287 s each on 16 vCPUs (AMD EPYC).", "relaxation of the lowest candidates by B3LYP-D4 in C-PCM water, in PySCF (19 atoms): 353 s on 8 vCPUs (Intel Xeon).", "vibrations by B3LYP-D4 in C-PCM water, in PySCF, 2 runs (13 to 19 atoms): 144 to 598 s each on 16 vCPUs (AMD EPYC, Intel Xeon).", "relaxation of the lowest candidates by B3LYP-D4 in C-PCM water, in PySCF, 4 runs (3 to 13 atoms): 17 to 459 s each on 4 vCPUs (AMD EPYC).", "vibrations by B3LYP-D4 in C-PCM water, in PySCF, 3 runs (3 to 12 atoms): 7 to 235 s each on 4 vCPUs (AMD EPYC, Intel Xeon).", "search by a learned potential (OrbMol-v2) plus a model of solvation, 2 runs (3 to 9 atoms): 10 to 208 s each on 4 vCPUs (AMD EPYC).", "def2-TZVPD single points in PySCF, in four functionals in SMD water, and in ωB97M-V also in C-PCM and a vacuum, 10 runs (31 atoms): 832 to 1,439 s each on 8 vCPUs (AMD EPYC, Intel Xeon).", "def2-TZVPD single points in PySCF, in four functionals in SMD water, and in ωB97M-V also in C-PCM and a vacuum, 5 runs (3 to 19 atoms): 18 to 899 s each on 4 vCPUs (AMD EPYC, Intel Xeon)."]}